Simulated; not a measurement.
{"formula": "GeS2", "space_group": "P2_1/c", "property": "relaxed structure and ground state", "method": {"name": "LDA", "program": "dft", "in_general": "The crystal is relaxed with density functional theory in a plane-wave PAW code, using LDA, the local density approximation, with spin. DFT starts from a learned potential's guess (PET-MAD or PET-OMat) where that lies near the starting structure, and from the starting structure too where the guess goes far. A few collinear magnetic orders are tried wherever a moment survives, and the relaxation keeps the starting symmetry unless such an order lowers it. All this is at 0 K, for perfectly ordered crystals, without zero-point energy, spin–orbit coupling, a Hubbard U or long-range dispersion forces.", "caveats": ["Its PAW files were made for PBE, and in tests two programs' LDA formation energies typically differed by 0.01 eV per atom, and by 0.02 in oxides."]}, "values": {"volume_Å3_per_atom": 24.13, "density_g_per_cm3": 3.14, "formation_energy_eV_per_atom": -0.316, "band_gap_eV": 2.17, "least_direct_gap_eV": 2.17, "magnetic_order": "none"}, "structure": {"cell": {"a": 6.619, "b": 15.979, "c": 10.953, "beta": 91.05}, "sites": [["Ge", "4e", 0.157, 0.1565, 0.2781], ["Ge", "4e", 0.1754, 0.6883, 0.7746], ["Ge", "4e", 0.3278, 0.1465, 0.7237], ["Ge", "4e", 0.3399, 0.4989, 0.6989], ["S", "4e", 0.0736, 0.168, 0.5952], ["S", "4e", 0.1733, 0.6806, 0.209], ["S", "4e", 0.1694, 0.6052, 0.6135], ["S", "4e", 0.2238, 0.039, 0.3807], ["S", "4e", 0.2671, 0.117, 0.0958], ["S", "4e", 0.3412, 0.2431, 0.8675], ["S", "4e", 0.3288, 0.0213, 0.8117], ["S", "4e", 0.42, 0.656, 0.9061]], "relaxed_in": "LDA", "starting_structure": "a measured one from the Crystallography Open Database", "before_relaxation": {"space_group": "P2_1/c", "cell": {"a": 6.72, "b": 16.101, "c": 11.436, "beta": 90.88}, "sites": [["Ge", "4e", 0.157, 0.1531, 0.2787], ["Ge", "4e", 0.1734, 0.6927, 0.7777], ["Ge", "4e", 0.3286, 0.1514, 0.7202], ["Ge", "4e", 0.3396, 0.5026, 0.7057], ["S", "4e", 0.0728, 0.1681, 0.6], ["S", "4e", 0.1687, 0.6773, 0.2141], ["S", "4e", 0.1767, 0.6091, 0.6236], ["S", "4e", 0.221, 0.037, 0.3774], ["S", "4e", 0.2708, 0.1126, 0.1067], ["S", "4e", 0.3274, 0.2436, 0.8631], ["S", "4e", 0.3339, 0.0255, 0.7989], ["S", "4e", 0.4211, 0.6684, 0.902]]}}, "measured": ["Measured at an unlisted temperature: a = 6.720 Å, b = 16.101 Å, c = 11.436 Å and β = 90.88° (Dittmar and Schäfer, Acta Crystallographica B 31, 2060, 1975; COD 2106673). The relaxed volume is 6.4% smaller. In the measured cell, the relaxed fractional coordinates put every atom within 0.21 Å of its measured place."], "notes_on_the_results": {"notes": ["Relaxed GeS₂: space group P2_1/c, 48 atoms in the primitive cell, 24.13 Å³ per atom, 3.14 g/cm³", "Neighbours: Ge1, Ge2, Ge3 and Ge4 have 4 S at 2.20 to 2.23 Å [GeS₄ tetrahedron, angles 95 to 116°]. S1, S2, S3, S4, S5, S6, S7 and S8 have 2 Ge at 2.20 to 2.23 Å (81 to 100° apart). The shortest Ge–Ge distance is 2.90 Å.", "The strongest bonds, judged by their lengths, form layers, and the shortest contact between those is S–S at 3.25 Å.", "DFT ends in this structure both from the starting structure and from a learned potential's guess.", "Formation energy: −0.316 eV per atom, from Ge (space group Fd-3m) and orthorhombic S₈ (space group Fddd).", "Magnetism: no moments survive from a start with parallel spins.", "Band gap (LDA): 2.17 eV, direct, at Γ."]}, "run_times": {"this_calculation": ["The learned potential PET-MAD, first guess at the structure, which DFT may not use (48 atoms): 14 s on 4 vCPUs (Intel Xeon).", "LDA single point, 2 runs (48 atoms, 8 k-points, spin-polarised): 12 s each on 16 vCPUs (AMD EPYC).", "LDA relaxation, 5 runs (48 atoms): from 10 s (6 k-points, 7 steps) to 31 s (12 k-points, 4 steps) on 16 vCPUs, summing to 1.7 min.", "LDA single point with band energies, 3 runs (48 atoms, 12 k-points): from 12 s (bands at 5 k-points) to 34 s (bands at 34 k-points) on 16 vCPUs, summing to 61 s.", "Together these used 51 vCPU-minutes."]}}